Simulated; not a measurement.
{"formula": "Pd15AuIn4", "space_group": "P4/mmm", "property": "Mössbauer parameters", "of": {"nucleus": "197Au"}, "method": {"name": "r²SCAN", "program": "dft", "known_error": "Those of linear gold(I) were 11 to 38% too small, and those of square-planar gold(III) up to 1.9 mm/s off, most of all where the measured one is near zero."}, "notes": ["Spin–orbit coupling is left out, which can move the gradients at and beside Au and In. In our tests it moved some heavy elements' by next to nothing, and Bi's in Bi₂Se₃ by over half."], "values": {"sites": {"Au": {"isomer_shift_mm_per_s": null, "quadrupole_splitting_mm_per_s": 0.12, "Vzz_1e21_V_per_m2": 1.11, "asymmetry": 0, "Vzz_axis": "along c"}}}, "structure": {"cell": {"a": 4, "c": 19.853}, "sites": [["Pd", "1a", 0, 0, 0], ["Pd", "2e", 0, 0.5, 0.5], ["Pd", "2g", 0, 0, 0.1977], ["Pd", "2g", 0, 0, 0.3989], ["Pd", "4i", 0, 0.5, 0.099], ["Pd", "4i", 0, 0.5, 0.2984], ["Au", "1c", 0.5, 0.5, 0], ["In", "2h", 0.5, 0.5, 0.1987], ["In", "2h", 0.5, 0.5, 0.3996]], "relaxed_in": "r²SCAN", "starting_structure": "a calculated one from the Alexandria database"}, "ground_state": {"method": "r²SCAN", "program": "dft", "energy_above_hull_meV_per_atom": 23, "magnetic_order": "none"}, "notes_on_the_results": {"notes": ["The parameters are for atoms at rest. Velocities are for the γ ray of 77.3 keV. The splitting has the sign of eQVzz, for the ground level's tabulated quadrupole moment Q of +547 mb (Stone, IAEA, INDC(NDS)-0833, 2021).", "At Au the isomer shift comes out as +1.08 mm/s.", "By Löwdin's projections in the DFT code, Au's d orbitals hold 9.68 electrons, and dxy + dx²−y² − (dxz + dyz)/2 − dz² is 0.00, with z along the axis of Vzz. These counts move charge from anions to cations, so they compare only between sites with like neighbours, and to about 0.03 electron. A positive imbalance makes Vzz more positive, but uneven p orbitals, which aren't counted, often outweigh it.", "The isomer shift is against a source in Pt, from the density at the nucleus by a straight line that is fitted to the measured shifts of 12 sites. It misses those by nearly a fifth of their range, so the shift isn't given as a value."]}, "run_times": {"this_property": ["r²SCAN single point with electric field gradients (20 atoms, 576 k-points): 4.3 min on 4 vCPUs (Intel Xeon).", "r²SCAN single point with electric field gradients on a coarser k-mesh as a check (20 atoms, 324 k-points): 2.3 min on 4 vCPUs (Intel Xeon).", "r²SCAN single point (20 atoms, 676 k-points): 59 s on 16 vCPUs (Intel Xeon).", "Together these used 42 vCPU-minutes."]}}